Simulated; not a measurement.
{"film": "amorphous InGaZnO₄ (cooled at 3 K/ps)", "defect": "an added O₂ molecule", "series": "O₂ molecules in amorphous InGaZnO₄ (cooled at 3 K/ps), from site to site", "method": "Plane-wave PAW DFT in our DFT code, at the one k-point (¼, ¼, ¼) and at the film's own fixed lattice. r²SCAN found the structures, with the middle of a smooth cutoff at 330 eV in the searches and then at 540 eV. HSE06, DD-PBE0 and HISS are single points at those structures, at 510 eV. DD-PBE0 has 1/ε∞ = 0.275 of exact exchange, by the film's calculated ε∞, and HISS is a double range-separated hybrid. An even number of electrons was relaxed without spin, and then tested for a lower magnetic state in r²SCAN, but not in the hybrids. \"HSE06, relaxed\" is no single point, but has each structure converged again in HSE06. At each charge DFT relaxed starting structures about the site. Where a first round of those gave a form of the wanted sort, with an even number of electrons, a learned potential proposed more. The lowest form of that sort was taken, which needn't be the lowest in the cell. Where hops were searched, it then settled, step by step, into any lower minimum that it reaches with its charge kept, either over less than 0.2 eV or, if that minimum is no hop away, by a way no higher than its lowest hop. The film wasn't annealed about it. The two added O stay bonded: as a molecule at 0, a superoxide at −1 and a peroxide at −2. Unlike other even forms, the molecule was relaxed with spin, as a triplet, and has to keep at least 1.4 of its spin of 2 on its own atoms. Two separate added O may lie lower, and so may the charge −4, as two oxide ions. The first starts lay within about 3.5 Å of the chosen O, and were followed wherever they relaxed to. No dispersion correction was added, which would lower a molecule's energy in the film. Its turning and rattling are treated as harmonic vibrations, which is crude in a wide void. A formation energy has the Fermi level at the same method's conduction edge, counts O from ½O₂ at rest, and has Kumagai and Oba's correction for a charge's images. A level (q/q′) is the Fermi level at which those charges' lowest forms tie. Unless they say otherwise, levels are counted from the same method's conduction edge in the perfect cell, with its atoms at rest, so a positive one is in the band. The valence edge is that cell's highest filled level, and a level under it means that the holes would rather be in the band. Two charges' forms may lie at different places, and what is calculated from both then includes the energy of that move. The edges are from a 2×2×2 mesh through Γ. Electrons that spread over more than a quarter of the atoms are the band's, and give no value. Atoms' charges and spins, lengths and harmonic wavenumbers are r²SCAN's, the last with all but the defect's own atoms held. A free energy adds the ideal gases, those atoms' modes and an O₂'s spin states, less the chosen O's three modes for each O of the film that those atoms include or replace, and no other change in the film's vibrations or edges. To see whether the glass itself had relaxed, each of r²SCAN's forms was undone and relaxed, which can miss a gain. A form one hop away wasn't, and may include one. It's the end of a hop that was recorded, and others may end lower. In, Ga and Zn count as bonded to O, F or N within 2.65, 2.35 and 2.5 Å, and to Cl within 0.35 more. Two anions are bonded within 2.1 Å, or 2.3 with Cl. A metal's count of O leaves out an added O₂. Its bond to O is broken or made if it passes that length by 0.15 Å on both sides. Coordinates are in Å from the middle of the defect's anions, or from the O that has most of a lone hole, as are a form's distances to the chosen site and to other forms. The film's change leaves out any atom that is added or taken out, with its bonds.", "film's_making": "The film is modelled by 8 cubic, periodic and stoichiometric cells of 168 atoms, with no surface and no hydrogen of their own. A learned potential cooled each from a melt, at 3 K/ps from 1,900 to 700 K, at no pressure. r²SCAN relaxed the cells to zero pressure, though a cube keeps a shear stress of about 1 GPa, and aged them: it put a vacancy (neutral, and +2) or a proton at each O, or a hydride beside each metal atom, relaxed, undid that and relaxed again, and kept any form that was over 0.04 eV lower with no O–O or metal–metal bond. A wider search can still find lower ones. A sputtered or ALD film isn't made so, and its structure may differ.", "known_errors": "At 30 sites of ten such defects in three compositions, r²SCAN's search was repeated with up to twice the starts and other random shakes. Of their 55 forms, 51 kept their energy within 0.05 eV. The other four differed by 0.3 to 0.5 eV (20 to 35% of r²SCAN's mean gap), two each way, so a search can miss a lower form. In cells four times as large, relaxed again in r²SCAN at the lower cutoff and with no new search, 55 formation energies moved by 0.13 eV, and 39 levels by 0.12 (root mean squares; both about 9% of that gap). Those of charged added O, of two holes and of two trapped electrons moved by up to 0.5. At the same structures, 16 r²SCAN levels differed in VASP by 0.04 eV, and 47 formation energies by 0.08 (root mean squares; 3 and 6% of that gap). From each method's conduction edge, 27 two-electron levels of added O, and of N, F or Cl in an O's place, lay on average 0.60 eV higher in r²SCAN than in the RPA with G₀W₀'s edge, and 0.42 higher in HSE06 (20 and 14% of G₀W₀'s gap). DD-PBE0's and HISS's differed from the RPA's by 2 and 4% of it (root mean squares).", "lab_check": "No energy or level of this defect in an amorphous film was compared with a measurement, so those and their trends with composition are unchecked. We found no sound measured energy of a peroxide of In, Ga or Zn. In crystals, the enthalpies of making Li₂O₂, SrO₂ and BaO₂ from their metals' oxides and O₂ were compared with measured ones, at 298 K and with r²SCAN's harmonic modes. HSE06's were too high by 0.29 eV for each added O (a root mean square; 49% of their size), which misses our bar of 0.2 eV, DD-PBE0's by 49%, HISS's by 41% and r²SCAN's by 27%. HSE06's changes between metals were off by 17% of the measured changes, within our bar of 50%. HSE06's gap of amorphous InGaZnO₄ is 21% under measured ones, and DD-PBE0's and HISS's are 8 to 9% over.", "cell": {"atoms": "In24 Ga24 Zn24 O96", "side_Å": 12.86, "film's_density_g/cm³": 5.88}, "site": "cell 1, site 96, an O that was chosen beside its cell's widest void", "cell's_gap_eV": {"r²SCAN": 1.43, "HSE06": 2.54, "DD-PBE0": 3.48, "HISS": 3.46, "HSE06, relaxed": 2.58}, "calculated_static_permittivity_in_the_correction": 12.8, "charges": [{"charge": "0", "starting_structures": "28, of which 2 shared their charge with a band, or had another spin on the molecule", "it_is": "a triplet O₂ molecule", "bonds": ["O–O at 1.214 Å"], "its_anions": [{"atom": "O", "its_metals_(and_how_many_O_each_has)": "In at 2.58 Å (5 O)", "Bader_charge_e": -0.14, "spin": 0.83}, {"atom": "O", "its_metals_(and_how_many_O_each_has)": "none", "Bader_charge_e": -0.05, "spin": 0.89}], "from_the_chosen_site_Å": 2.41, "film's_change": {"furthest_move": "O by 0.33 Å"}, "its_own_atoms'_wavenumbers_cm⁻¹": [1480, 233, 206, 180, 167, 143], "formation_energy_eV": {"r²SCAN": 0.77, "HSE06": 1.28, "DD-PBE0": 1.25, "HISS": 1.17, "HSE06, relaxed": 1.25}, "to_add_for_a_free_energy_eV": {"against": "0.2 bar of O₂", "100 °C": 0.66, "250 °C": 0.9}}, {"charge": "−1", "starting_structures": "14, of which 1 shared their charge with a band, or had another spin on the molecule", "it_is": "a superoxide ion", "bonds": ["O–O at 1.316 Å"], "its_anions": [{"atom": "O", "its_metals_(and_how_many_O_each_has)": "In at 2.25 Å (4 O), In at 2.38 Å (5 O)", "Bader_charge_e": -0.43, "spin": 0.43}, {"atom": "O", "its_metals_(and_how_many_O_each_has)": "Zn at 2.48 Å (4 O), In at 2.50 Å (4 O)", "Bader_charge_e": -0.35, "spin": 0.48}], "from_the_chosen_site_Å": 2.69, "film's_change": {"furthest_move": "O by 1.08 Å", "move_over_0.5_Å": "1 O and 1 Zn", "bonds_broken": "1 Zn–O", "bonds_made": "2 Zn–O"}, "atoms_within_3.5_Å_xyz": "O 0.29 -0.53 0.25; O -0.29 0.53 -0.25; In 2.45 -0.04 0.61; O 2.30 0.46 -1.44; O -2.26 -1.11 -1.33; In 0.93 1.84 -2.01; In -0.21 -2.86 0.35; O -0.05 0.54 2.87; Zn -2.12 0.70 -1.92; O 1.94 1.92 1.30; Zn 0.17 2.28 2.03; O -1.07 2.40 -1.86; Zn -1.71 -0.47 2.74; O -0.98 -2.25 2.22; O -2.93 0.48 1.48; O 1.80 -2.61 1.04; O 0.22 -2.83 -1.79", "its_own_atoms'_wavenumbers_cm⁻¹": [1176, 458, 274, 236, 213, 164], "highest_filled_Kohn–Sham_level,_where_it's_over_the_valence_edge_and_lies_at_the_defect,_from_the_conduction_edge_eV": {"r²SCAN": -0.91, "HSE06": -2.1, "DD-PBE0": -3.06, "HISS": -3.12, "HSE06, relaxed": -1.99}, "formation_energy_eV": {"r²SCAN": 0.12, "HSE06": 0.32, "DD-PBE0": -0.12, "HISS": -0.32, "HSE06, relaxed": 0.26}, "of_which_the_images'_correction_in_r²SCAN_eV": 0.11, "to_add_for_a_free_energy_eV": {"against": "0.2 bar of O₂", "100 °C": 0.71}}, {"charge": "−2", "starting_structures": "49", "it_is": "a peroxide ion", "bonds": ["O–O at 1.482 Å"], "its_anions": [{"atom": "O", "its_metals_(and_how_many_O_each_has)": "In at 2.19 Å (4 O), In at 2.22 Å (5 O)", "Bader_charge_e": -0.69}, {"atom": "O", "its_metals_(and_how_many_O_each_has)": "Zn at 2.10 Å (4 O), Zn at 2.19 Å (4 O), In at 2.27 Å (4 O)", "Bader_charge_e": -0.71}], "from_the_chosen_site_Å": 3.73, "film's_change": {"furthest_move": "O by 1.79 Å", "move_over_0.5_Å": "2 O, 2 In and 1 Zn", "bonds_broken": "3 In–O, 2 Ga–O and 2 Zn–O", "bonds_made": "3 In–O, 1 Ga–O and 1 Zn–O"}, "atoms_within_3.5_Å_xyz": "O 0.09 -0.15 0.72; O -0.09 0.15 -0.72; Zn -2.20 0.76 -0.85; Zn 0.63 -1.37 -1.98; In -0.77 -2.13 1.23; In 0.59 2.28 -1.09; In 2.02 0.48 1.57; O -2.54 -0.96 -0.03; O -0.28 -2.60 -0.82; O 2.27 1.51 -0.30; O -1.41 2.62 -0.72; O 1.22 -2.35 2.03; O 2.41 -0.58 -2.38", "its_own_atoms'_wavenumbers_cm⁻¹": [857, 514, 423, 347, 272, 193], "highest_filled_Kohn–Sham_level,_where_it's_over_the_valence_edge_and_lies_at_the_defect,_from_the_conduction_edge_eV": {"r²SCAN": -0.95, "HSE06": -2.12, "DD-PBE0": -3.08, "HSE06, relaxed": -2.08}, "formation_energy_eV": {"r²SCAN": -0.28, "HSE06": -0.34, "DD-PBE0": -1.21, "HISS": -1.55, "HSE06, relaxed": -0.44}, "of_which_the_images'_correction_in_r²SCAN_eV": 0.29, "to_add_for_a_free_energy_eV": {"against": "0.2 bar of O₂", "100 °C": 0.76}}], "between_the_charges'_forms_in_r²SCAN_Å": {"0 and −1": 0.5, "0 and −2": 1.6, "−1 and −2": 1.1}, "levels_from_the_conduction_edge_eV": {"(0/−2)": {"r²SCAN": -0.52, "HSE06": -0.81, "DD-PBE0": -1.23, "HISS": -1.36, "HSE06, relaxed": -0.84}, "(0/−1)": {"r²SCAN": -0.65, "HSE06": -0.96, "DD-PBE0": -1.38, "HISS": -1.49, "HSE06, relaxed": -0.98}, "(−1/−2)": {"r²SCAN": -0.39, "HSE06": -0.66, "DD-PBE0": -1.08, "HISS": -1.22, "HSE06, relaxed": -0.7}}, "correlation_energy_U,_the_second_electron's_level_less_the_first's_eV": {"r²SCAN": 0.26, "HSE06": 0.3, "DD-PBE0": 0.29, "HISS": 0.27, "HSE06, relaxed": 0.29}, "stablest_of_these_charges_at_the_conduction_edge,_before_any_hop": {"r²SCAN": "−2", "HSE06": "−2", "DD-PBE0": "−2", "HISS": "−2", "HSE06, relaxed": "−2"}, "those_methods_agree_on_it": true, "note_on_the_runs": "A run of rough relaxations has up to four, with the time of all and the steps of the longest.", "run_times": ["rough r²SCAN relaxations of a search, in our DFT code, 8 runs (168 to 170 atoms): 59 to 3,950 s each on 8 vCPUs (AMD EPYC, Intel Xeon).", "rough r²SCAN relaxations of a search, in our DFT code, 31 runs (168 to 170 atoms): 83 to 2,431 s each on 4 vCPUs (AMD EPYC, Intel Xeon).", "relaxations with a learned potential, and not DFT, 2 runs (170 atoms): 6 s each on one shared H100.", "r²SCAN relaxation and single point, in our DFT code (170 atoms): 740 s on 16 vCPUs (Intel Xeon).", "single points in HSE06, DD-PBE0, HISS, with the search for lower states, in our DFT code, 3 runs (170 atoms): 41 to 243 s each on one H100.", "HSE06 relaxation and single point, in our DFT code, 3 runs (170 atoms): 25 to 77 s each on one H100.", "r²SCAN force constants by finite differences, in our DFT code, 4 runs (168 to 170 atoms): 168 to 2,750 s each on 8 vCPUs (AMD EPYC, Intel Xeon).", "r²SCAN relaxation and single point, in our DFT code, 3 runs (168 to 170 atoms): 240 to 545 s each on 8 vCPUs (AMD EPYC, Intel Xeon).", "the molecule O₂ in each method, in our DFT code (2 atoms): 256 s on 8 vCPUs (AMD EPYC).", "single points in HSE06, DD-PBE0, HISS, with the search for lower states, in our DFT code (168 atoms): 66 s on one H200.", "HSE06 relaxation and single point, in our DFT code (168 atoms): 23 s on one H200.", "single points in r²SCAN, HSE06, DD-PBE0, HISS, with the search for lower states, in our DFT code (168 atoms): 127 s on one H200.", "single points in HSE06, with the search for lower states, in our DFT code (168 atoms): 34 s on one H200."]}